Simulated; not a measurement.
{"formula": "SrIrGa3", "space_group": "I4mm", "property": "plasma frequency and Fermi velocity", "method": {"name": "r²SCAN", "program": "The DFT code and BoltzTraP2 26.3.1", "known_error": "In our tests on 28 metals, its plasma frequencies missed the measured ones by 13% in the median and were mostly too high, most of all in the magnets Fe and FeSn, at 1.7 and 2.6 times the measured."}, "notes": ["BoltzTraP2 interpolated the bands from 180 irreducible k-points. The sums over the Fermi surface are at 300 K, without spin–orbit coupling. The plasma frequency is Drude's, unscreened. All electrons are taken to have one mean free path λ, which isn't calculated. Correlations that make electrons heavier are left out."], "values": {"plasma_frequency_eV": 5.3, "rms_fermi_velocity_1e5_m_per_s": 6.78, "resistivity_times_mean_free_path_1e-16_ohm_m2": 12.6, "lowest_plasma_frequency_eV": 4.39, "highest_plasma_frequency_eV": 5.7, "resistivity_times_mean_free_path_along_best_axis_1e-16_ohm_m2": 10.8, "resistivity_times_mean_free_path_along_worst_axis_1e-16_ohm_m2": 18.6}, "structure": {"cell": {"a": 4.391, "c": 10.542}, "sites": [["Sr", "2a", 0, 0, 0], ["Ir", "2a", 0, 0, 0.3675], ["Ga", "2a", 0, 0, 0.5992], ["Ga", "4b", 0, 0.5, 0.2545]], "relaxed_in": "r²SCAN", "starting_structure": "a calculated one from the Open Quantum Materials Database"}, "ground_state": {"method": "r²SCAN", "program": "dft", "energy_above_hull_meV_per_atom": 44, "magnetic_order": "none"}, "notes_on_the_results": {"notes": ["The plasma frequency is 5.70 eV in the ab plane and 4.39 along c, with a root mean square of 5.30. On their own k-mesh, these sums have 0.47 states per eV and atom at the Fermi level.", "The resistivity times λ is 10.8 × 10⁻¹⁶ Ω m² in the ab plane and 18.6 along c, with a harmonic mean of 12.6.", "The remaining notes are on the crystal's structure and ground state.", "Another structure of this formula, one from Alexandria in space group Cmcm, lies 23 meV per atom below the crystal."]}, "run_times": {"this_property": ["r²SCAN single point with band energies, 3 runs (5 atoms, 512 k-points): from 17 s (bands at 89 k-points) to 32 s (bands at 320 k-points) on 4 vCPUs (Intel Xeon), summing to 72 s.", "BoltzTraP2, band interpolation and Boltzmann transport, 2 runs (5 atoms): 7 s (4 bands, 89 irreducible k-points) and 9 s (5 bands, 180 irreducible k-points) on 4 vCPUs (AMD EPYC).", "Together these used 5.9 vCPU-minutes."]}}